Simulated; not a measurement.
{"formula": "Sr2NiRhO5", "space_group": "Cc", "property": "Bader charges", "method": {"name": "r²SCAN+U (U = 2.4 eV on Ni), with Bader's analysis of the density", "program": "our DFT code", "known_error": "In our tests on over 100 crystals, our DFT code's and VASP's mean charges of an element differed by 0.01 e in the median, and by about 0.3 e at most, in perchlorates, where our DFT code's match a calculation with all the electrons."}, "notes": ["Sites are numbered by element in the order of the structure's list, and are given only where an element's atoms differ by 0.05 e or more.", "A Bader charge is not an oxidation state: in a salt it's usually smaller, and in an alloy it also counts how the atoms share the space.", "Our own script averages the atoms' charges, and gives any maximum of the density on a bond between two like atoms of a non-metal or metalloid to those atoms.", "The remaining notes are on the crystal's structure and ground state.", "r²SCAN+U can choose the wrong magnetic order, or give one to a crystal that really has none.", "With a U, an order of the d orbitals can distort a crystal far more than it really does."], "caution": "The crystal's structure or ground state is in some doubt; see the notes after the results.", "values": {"mean_charges_e": {"Sr": 1.59, "Ni": 1.27, "Rh": 1.45, "O": -1.18}, "charges_of_unlike_sites_e": {"O1": -1.09, "O2": -1.25, "O3": -1.12, "O4": -1.09, "O5": -1.35}, "mean_basin_volumes_Å3": {"Sr": 15.5, "Ni": 10.1, "Rh": 12.0, "O": 12.7}}, "structure": {"cell": {"a": 3.28, "b": 13.552, "c": 10.466, "beta": 90.38}, "sites": [["Sr", "4a", 0, 0.1002, 0], ["Sr", "4a", 0.0013, 0.1394, 0.3716], ["Ni", "4a", 0.0118, 0.4624, 0.2231], ["Rh", "4a", 0.0117, 0.2122, 0.6532], ["O", "4a", 0.0023, 0.2782, 0.034], ["O", "4a", 0.0074, 0.3616, 0.6788], ["O", "4a", 0.0153, 0.0659, 0.6278], ["O", "4a", 0.0207, 0.3103, 0.2724], ["O", "4a", 0.4933, 0.004, 0.3929]], "relaxed_in": "r²SCAN+U (U = 2.4 eV on Ni)", "starting_structure": "a calculated one from the Alexandria database"}, "ground_state": {"method": "r²SCAN+U", "program": "our DFT code", "energy_above_hull_meV_per_atom": 107, "magnetic_order": "antiferromagnetic"}, "notes_on_the_results": {"notes": ["The remaining notes are on the crystal's structure and ground state.", "The crystal's relaxation began in space group Cmc2_1 with 18 atoms in the primitive cell, and didn't keep that symmetry.", "The crystal has moments on Rh, which has no U, and in our tests on such compounds so narrow a gap in r²SCAN+U was typically a seventh of HSE06's.", "The ground state leaves out spin–orbit coupling, which is strong on Rh, and can change or remove the moments, and with them the order and any gap."]}, "run_times": {"this_property": ["Our DFT code, r²SCAN+U single point with Bader charges (18 atoms, 192 k-points, spin-polarised): 7.1 min on 16 vCPUs (Intel Xeon)."]}}